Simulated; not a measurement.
{"material": "amorphous SiO₂/largely crystalline HfO₂ with an oxide layer of 75% Nb and 25% Ba", "family": "dipole layers between amorphous silica and largely crystalline hafnia", "design": {"dopant": "Nb", "codopant": "Ba", "share": 25}, "added_cations_1e14_per_cm2": {"Ba": 1.81, "Nb": 5.44}, "method": "Learned potentials made this structure. NEP89 quenched the two films, and PET-MAD relaxed them, and then, with every mass set to 25 u, melted the middle of the stack at 5000 K, held it at 3200 K for 4.5 ps, cooled it to 1400 K in 9 ps and then to 100 K, and relaxed it. r²SCAN at 500 eV (PAW, Γ point, dipole correction) then relaxed it for up to 12 steps, towards 0.12 eV/Å. Atoms tagged 0 stayed where the potentials put them, and those tagged 2 moved as one body. The undoped stacks' and crystalline oxides' values were calculated beforehand in the DFT code, with the same PAW files. A threshold shift is the vacuum step of a blank, which is the same stack with a layer of HfO₂, less this stack's.", "check_against_measurements": "This method missed its check: for six elements, differences between mean shifts were 0.32 V off, where 0.25 was allowed and predicting no change gives 0.44. That supports a large change's direction, and not its size. The other quantities are unchecked. No measured shift was compared for Ba. No measured shift was compared for Nb.", "limits": "There is no silicon channel, gate metal or fixed charge, and the layer was put at the interface by hand. The potentials have no explicit long-range electrostatics. PET-MAD's energies favour large dipoles more than r²SCAN's do, so it probably exaggerates differences between layers. The slab's free faces can set its gap. The melt's height is fixed by an assumed volume for each oxide, which the added thickness mostly repeats.", "note": "This is one small glass. Its step scatters from glass to glass by 0.6 to 1.2 V, depending on the layer, so only the mean of many is a prediction. A state's shares are as the DFT code divides it among the atoms, and another division would give other shares.", "zero_of_the_shifts": "The blank only adds HfO₂ to HfO₂, which should shift nothing, yet its vacuum step lies 0.26 ± 0.05 V from that of the stack with no layer, for an unknown cause. So the zero of these shifts is unsure by about that much, and those from the blank were mostly more negative than the measured ones.", "threshold_shift_of_all_cells_V": {"mean": -0.672, "standard_error": 0.066, "cells": 127, "mean_from_the_stack_with_no_layer": -0.406}, "r2SCAN": {"vacuum_step_hafnia_less_silica_eV": -1.241, "slab_gap_eV": 3.393, "highest_filled_state_shares": {"O": 0.95, "Si": 0.0, "Hf": 0.03, "Nb": 0.02, "Ba": 0.0}, "lowest_empty_state_shares": {"O": 0.33, "Si": 0.01, "Hf": 0.01, "Nb": 0.64, "Ba": 0.01}, "threshold_shift_V": -0.318, "largest_force_left_eV_per_angstrom": 0.108, "dopants": {"Ba": {"effective_coordination_number": 6.01, "oxygen_bond_angstrom": 2.776, "share_of_its_oxygens_on_Si": 0.31, "share_of_its_oxygens_on_Hf": 0.54}, "Nb": {"effective_coordination_number": 5.03, "oxygen_bond_angstrom": 1.945, "share_of_its_oxygens_on_Si": 0.38, "share_of_its_oxygens_on_Hf": 0.33}}, "Si_O_Si_bridges": 43, "oxygens_on_one_Si": 10, "O_O_bonds": 0}, "structure_from_the_learned_potentials": {"cell_angstrom": [10.5, 10.5, 30.0], "elements": "O O Si O O O O Si Si O O Si O O O Si O O Si Si Si O O Si O O O Si O O Si Si O O O O O Si Si O O O Si Si O O Si O O Si O O O O O O O O O Si O Si Si O O O O Si Si O O Si O Hf O Hf O Hf Hf O O Hf Hf O O O O Hf O O O O O O O Hf O Hf O Hf O Hf O O Hf O O Hf O O O Hf O Hf O O O O O Hf O O O Hf O O O O Hf Hf O Hf Hf Hf O O O Hf O O O O O Hf O Nb Nb O O Ba Nb Ba O O O Nb O O O Nb O O O Nb O O O O O", "tags": "0111010001010011100100100000110011000100101011101110101000011010111101111122111211212222112221121111121221112222222211111211121212211212222112221111111111111111111111111", "positions_angstrom": [[2.293, 9.936, 7.318], [7.899, 0.651, 10.043], [4.635, 8.002, 11.565], [3.17, 5.296, 11.012], [10.026, 10.475, 7.523], [9.47, 6.047, 15.563], [7.614, 9.796, 6.214], [3.198, 8.731, 6.724], [0.568, 2.601, 8.791], [4.368, 1.438, 12.884], [9.346, 1.275, 5.426], [4.298, 0.186, 11.849], [1.461, 1.271, 8.799], [9.196, 4.045, 5.558], [4.722, 4.052, 12.794], [6.534, 6.366, 9.893], [4.775, 9.296, 12.548], [6.15, 9.936, 8.37], [1.002, 10.329, 8.218], [8.103, 1.69, 13.521], [3.392, 6.002, 7.6], [3.493, 7.612, 7.876], [4.677, 6.722, 12.587], [0.441, 7.893, 5.923], [5.853, 1.203, 6.408], [0.282, 7.858, 7.565], [1.754, 5.787, 7.666], [6.083, 5.442, 6.865], [9.882, 6.103, 12.4], [5.351, 0.373, 10.679], [0.398, 6.431, 8.375], [9.341, 2.633, 6.347], [5.806, 5.172, 10.721], [3.546, 2.849, 10.75], [2.081, 8.043, 5.652], [0.166, 2.857, 7.249], [4.703, 9.292, 6.242], [3.007, 4.141, 9.862], [6.062, 10.117, 6.754], [10.09, 9.16, 5.342], [2.372, 3.073, 13.265], [6.029, 2.026, 8.869], [2.19, 3.818, 14.737], [9.2, 10.286, 6.118], [1.12, 9.386, 9.562], [1.503, 3.791, 9.401], [1.979, 9.236, 10.926], [9.614, 5.577, 7.78], [10.087, 0.564, 11.44], [3.699, 2.851, 12.39], [9.749, 2.548, 9.748], [6.267, 6.156, 8.308], [10.05, 7.794, 17.378], [4.55, 5.86, 6.399], [2.78, 0.114, 11.315], [10.116, 6.56, 5.412], [7.469, 5.895, 6.092], [5.995, 3.833, 6.869], [8.076, 2.392, 7.327], [6.389, 0.583, 9.505], [3.217, 8.157, 10.786], [9.087, 5.544, 6.203], [9.01, 1.567, 10.801], [3.85, 4.76, 8.57], [8.104, 6.263, 10.259], [9.061, 8.377, 11.328], [5.825, 7.738, 10.47], [9.434, 6.829, 10.999], [6.465, 2.39, 7.351], [8.29, 2.381, 12.054], [0.197, 6.612, 9.957], [4.613, 5.31, 11.8], [10.041, 1.856, 20.591], [8.178, 0.94, 20.562], [4.644, 0.45, 22.648], [8.136, 1.712, 24.227], [1.449, 2.662, 15.646], [1.119, 5.795, 20.579], [4.622, 0.658, 20.517], [6.382, 2.863, 24.656], [6.426, 7.03, 20.824], [6.438, 8.519, 19.417], [9.882, 4.298, 23.125], [8.139, 2.74, 19.402], [4.643, 5.7, 22.643], [9.889, 0.422, 24.601], [1.132, 0.456, 22.644], [4.638, 6.96, 24.224], [9.249, 2.182, 14.64], [6.992, 7.468, 16.994], [9.891, 8.113, 24.654], [8.139, 8.428, 22.841], [4.64, 8.427, 22.836], [6.91, 5.209, 18.631], [6.53, 2.434, 17.208], [4.636, 1.712, 24.227], [6.295, 9.756, 21.014], [2.863, 3.216, 19.455], [4.409, 4.549, 18.938], [6.174, 3.266, 19.132], [4.789, 7.319, 18.951], [1.133, 1.713, 24.226], [1.218, 9.573, 18.963], [1.132, 3.18, 22.835], [1.135, 6.963, 24.221], [2.918, 9.772, 20.955], [4.71, 9.808, 18.962], [10.1, 3.262, 19.011], [6.392, 0.422, 24.599], [4.635, 3.174, 22.832], [2.885, 5.67, 24.586], [9.888, 9.55, 23.128], [8.131, 5.706, 22.644], [2.884, 4.293, 23.122], [8.133, 3.179, 22.837], [1.127, 5.703, 22.641], [2.874, 1.786, 20.885], [10.465, 7.305, 20.303], [6.34, 4.468, 20.957], [9.761, 8.791, 19.188], [2.939, 4.51, 21.05], [2.886, 8.11, 24.652], [0.291, 0.191, 14.13], [4.699, 5.894, 20.482], [9.324, 5.177, 18.538], [6.386, 5.671, 24.6], [2.581, 7.943, 17.416], [6.386, 8.112, 24.658], [3.106, 8.549, 19.279], [6.391, 9.546, 23.13], [8.144, 0.455, 22.646], [1.178, 0.622, 20.474], [8.036, 5.665, 20.332], [6.384, 4.297, 23.127], [9.506, 8.228, 13.994], [9.883, 2.864, 24.654], [2.886, 0.421, 24.595], [8.137, 6.96, 24.228], [2.885, 2.862, 24.652], [1.318, 5.151, 14.442], [9.904, 9.906, 20.96], [1.138, 8.43, 22.83], [9.882, 5.672, 24.596], [2.889, 9.546, 23.127], [10.149, 10.325, 16.858], [9.759, 9.568, 12.663], [7.889, 2.998, 16.076], [1.294, 7.828, 15.053], [2.842, 6.974, 20.494], [4.26, 1.524, 15.977], [0.271, 1.129, 15.66], [4.732, 6.059, 16.586], [3.58, 4.024, 15.522], [8.208, 7.407, 19.174], [6.884, 2.254, 14.486], [0.004, 6.592, 14.185], [9.851, 4.594, 20.95], [8.04, 10.014, 19.105], [1.32, 4.529, 19.008], [1.151, 8.852, 16.585], [7.521, 4.78, 16.132], [9.501, 2.617, 17.072], [8.172, 0.097, 13.311], [8.414, 6.348, 17.25], [1.307, 1.975, 18.837], [6.282, 1.792, 20.642], [1.033, 8.829, 12.169], [2.025, 10.485, 16.126], [4.443, 2.022, 18.849]]}, "structure_after_r2SCAN": {"cell_angstrom": [10.5, 10.5, 30.0], "elements": "O O Si O O O O Si Si O O Si O O O Si O O Si Si Si O O Si O O O Si O O Si Si O O O O O Si Si O O O Si Si O O Si O O Si O O O O O O O O O Si O Si Si O O O O Si Si O O Si O Hf O Hf O Hf Hf O O Hf Hf O O O O Hf O O O O O O O Hf O Hf O Hf O Hf O O Hf O O Hf O O O Hf O Hf O O O O O Hf O O O Hf O O O O Hf Hf O Hf Hf Hf O O O Hf O O O O O Hf O Nb Nb O O Ba Nb Ba O O O Nb O O O Nb O O O Nb O O O O O", "tags": "0111010001010011100100100000110011000100101011101110101000011010111101111122111211212222112221121111121221112222222211111211121212211212222112221111111111111111111111111", "positions_angstrom": [[2.293, 9.936, 7.318], [7.948, 0.602, 9.929], [4.613, 7.938, 11.56], [3.148, 5.245, 11.012], [10.026, 10.475, 7.523], [9.331, 5.84, 15.393], [7.614, 9.796, 6.214], [3.198, 8.731, 6.724], [0.568, 2.601, 8.791], [4.318, 1.379, 12.862], [9.346, 1.275, 5.426], [4.314, 0.137, 11.814], [1.461, 1.271, 8.799], [9.196, 4.045, 5.558], [4.676, 3.989, 12.785], [6.52, 6.314, 9.896], [4.747, 9.241, 12.53], [6.15, 9.936, 8.37], [1.002, 10.329, 8.218], [8.023, 1.547, 13.38], [3.392, 6.002, 7.6], [3.493, 7.612, 7.876], [4.637, 6.662, 12.586], [0.441, 7.893, 5.923], [5.853, 1.203, 6.408], [0.282, 7.858, 7.565], [1.754, 5.787, 7.666], [6.083, 5.442, 6.865], [9.812, 5.965, 12.31], [5.442, 0.364, 10.726], [0.398, 6.431, 8.375], [9.341, 2.633, 6.347], [5.789, 5.122, 10.726], [3.572, 2.81, 10.697], [2.081, 8.043, 5.652], [0.166, 2.857, 7.249], [4.703, 9.292, 6.242], [3.01, 4.111, 9.844], [6.062, 10.117, 6.754], [10.09, 9.16, 5.342], [2.284, 2.981, 13.135], [6.029, 2.026, 8.869], [2.096, 3.653, 14.639], [9.2, 10.286, 6.118], [1.122, 9.36, 9.536], [1.506, 3.784, 9.39], [1.984, 9.19, 10.89], [9.614, 5.577, 7.78], [10.078, 0.511, 11.402], [3.664, 2.789, 12.34], [9.756, 2.544, 9.741], [6.267, 6.156, 8.308], [9.949, 7.56, 17.191], [4.55, 5.86, 6.399], [2.817, 0.059, 11.233], [10.116, 6.56, 5.412], [7.469, 5.895, 6.092], [5.995, 3.833, 6.869], [8.076, 2.392, 7.327], [6.411, 0.58, 9.491], [3.207, 8.089, 10.762], [9.087, 5.544, 6.203], [9.019, 1.51, 10.739], [3.85, 4.76, 8.57], [8.09, 6.171, 10.21], [9.081, 8.302, 11.208], [5.826, 7.683, 10.493], [9.414, 6.745, 10.936], [6.465, 2.39, 7.351], [8.217, 2.297, 11.952], [0.219, 6.56, 9.952], [4.589, 5.251, 11.796], [9.921, 1.559, 20.401], [8.05, 0.636, 20.356], [4.526, 0.14, 22.433], [8.018, 1.402, 24.012], [1.321, 2.506, 15.516], [1.014, 5.497, 20.374], [4.514, 0.355, 20.302], [6.264, 2.553, 24.44], [6.307, 6.735, 20.614], [6.336, 8.206, 19.184], [9.764, 3.988, 22.909], [8.019, 2.448, 19.204], [4.526, 5.39, 22.427], [9.771, 0.111, 24.386], [1.015, 0.145, 22.428], [4.52, 6.649, 24.009], [9.155, 2.024, 14.504], [6.892, 7.286, 16.924], [9.774, 7.803, 24.438], [8.022, 8.118, 22.625], [4.523, 8.117, 22.62], [6.792, 4.938, 18.45], [6.429, 2.214, 17.012], [4.519, 1.402, 24.012], [6.188, 9.465, 20.795], [2.745, 2.924, 19.233], [4.297, 4.258, 18.728], [6.057, 2.976, 18.94], [4.674, 7.022, 18.756], [1.016, 1.402, 24.01], [1.116, 9.284, 18.762], [1.015, 2.869, 22.619], [1.017, 6.653, 24.005], [2.81, 9.475, 20.742], [4.606, 9.514, 18.743], [9.978, 2.981, 18.84], [6.275, 0.112, 24.383], [4.518, 2.864, 22.617], [2.768, 5.36, 24.371], [9.771, 9.24, 22.912], [8.014, 5.395, 22.428], [2.767, 3.983, 22.906], [8.016, 2.868, 22.621], [1.01, 5.393, 22.425], [2.756, 1.491, 20.658], [10.384, 7.012, 20.091], [6.221, 4.171, 20.749], [9.65, 8.505, 19.005], [2.822, 4.2, 20.832], [2.768, 7.8, 24.437], [0.189, 0.036, 14.071], [4.584, 5.596, 20.272], [9.205, 4.906, 18.321], [6.269, 5.36, 24.385], [2.514, 7.733, 17.195], [6.268, 7.802, 24.442], [3.009, 8.254, 19.074], [6.274, 9.235, 22.914], [8.026, 0.144, 22.43], [1.061, 0.334, 20.266], [7.912, 5.369, 20.144], [6.267, 3.987, 22.911], [9.419, 8.077, 13.864], [9.766, 2.554, 24.438], [2.768, 0.111, 24.379], [8.02, 6.65, 24.013], [2.767, 2.552, 24.437], [1.262, 5.016, 14.386], [9.787, 9.615, 20.757], [1.02, 8.12, 22.615], [9.765, 5.361, 24.381], [2.771, 9.236, 22.912], [10.038, 10.121, 16.754], [9.731, 9.466, 12.596], [7.77, 2.829, 15.893], [1.185, 7.696, 14.903], [2.724, 6.667, 20.264], [4.195, 1.26, 15.824], [0.14, 0.985, 15.607], [4.658, 5.836, 16.382], [3.499, 3.776, 15.415], [8.13, 7.115, 19.033], [6.786, 2.091, 14.324], [-0.076, 6.436, 14.083], [9.737, 4.288, 20.728], [7.926, 9.726, 18.894], [1.199, 4.239, 18.8], [1.055, 8.691, 16.456], [7.365, 4.606, 15.945], [9.381, 2.371, 16.89], [8.088, -0.04, 13.154], [8.31, 6.118, 17.091], [1.17, 1.682, 18.624], [6.16, 1.503, 20.441], [1.037, 8.789, 12.124], [1.912, 10.329, 16.032], [4.335, 1.726, 18.637]]}, "run_times": ["melt and quench of 2 cells with the learned potential PET-MAD, 64 runs (169 atoms): 2,236 to 5,344 s each on 4 vCPUs (AMD EPYC, Intel Xeon).", "r²SCAN relaxation, 127 runs (169 atoms): 127 to 1,087 s each on 16 vCPUs (AMD EPYC, Intel Xeon).", "HSE06 single point, 4 runs (169 atoms): 777 to 958 s each on 16 vCPUs (Intel Xeon)."]}